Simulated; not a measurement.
{"formula": "CsInCl3", "space_group": "I4/m", "property": "the gap in a hybrid made for molecules, with unscreened exchange at long range", "method": {"name": "a long-range corrected hybrid, starting from the crystal as relaxed in r²SCAN+rVV10", "program": "dft", "settings": {"hybrid": "LC-wPBE"}, "run_in": "LC-ωPBE", "as_run": ["The DFT code calculated the crystal as relaxed in r²SCAN+rVV10, with no atom moved, in LC-ωPBE, which has no exact exchange at short range and 100% at long range, on PBE."], "in_general": "CAM-B3LYP (Yanai et al., 2004) and LC-ωPBE (Vydrov and Scuseria, 2006) lack a crystal's screening. Spin–orbit coupling and zero-point motion are left out. Allowing for those, in our tests CAM-B3LYP's gaps were 1 to 3 eV too wide in semiconductors and main-group oxides, and LC-ωPBE's 4 to 5, reaching 5 and 7 with partly filled d shells. CAM-B3LYP was within about 1 eV in alkali halides and alkaline-earth fluorides. The DFT code gives the levels and the moments. Our own scripts find the band edges, taking levels between the k-mesh's points from a like hybrid of shorter range."}, "notes": ["The DFT code calculated the crystal as relaxed in r²SCAN+rVV10, with no atom moved, in LC-ωPBE, which has no exact exchange at short range and 100% at long range, on PBE."], "values": {"band_gap_by_LC-ωPBE_in_eV": 7.12}, "structure": {"cell": {"a": 16.86, "c": 10.983}, "sites": [["Cs", "4d", 0, 0.5, 0.25], ["Cs", "16i", 0.1095, 0.2113, 0.2206], ["In", "2a", 0, 0, 0], ["In", "2b", 0, 0, 0.5], ["In", "8h", 0.0915, 0.6927, 0], ["In", "8h", 0.2451, 0.4165, 0], ["Cl", "4e", 0, 0, 0.2704], ["Cl", "8h", 0.048, 0.8358, 0], ["Cl", "8h", 0.0513, 0.3523, 0], ["Cl", "8h", 0.1368, 0.5521, 0], ["Cl", "8h", 0.2349, 0.7394, 0], ["Cl", "8h", 0.3631, 0.5619, 0], ["Cl", "16i", 0.0929, 0.698, 0.2328]], "relaxed_in": "r²SCAN+rVV10", "starting_structure": "a calculated one from the Open Quantum Materials Database"}, "notes_on_the_results": {"notes": ["Band gap (LC-ωPBE): 7.12 eV, indirect, from the zone-boundary point k = (0.5, 0.5, 0) to the zone-boundary point k = (0.5, 0, 0.5). The least direct gap is 7.27 eV, at the zone-boundary point k = (0.5, 0, 0.5). r²SCAN+rVV10's own gap is 2.09 eV, and its least direct gap is 2.20 eV. Here k is in the reciprocal axes of the conventional cell."]}, "run_times": {"this_calculation": ["LC-ωPBE single point (50 atoms, 3 k-points): 2.7 min on 32 vCPUs (AMD EPYC).", "The DFT code, double-range-separated hybrid single point with band energies (50 atoms, 3 k-points, bands at 4 k-points): 8.5 min on 32 vCPUs (AMD EPYC).", "Together these used 6.0 vCPU-hours."]}}